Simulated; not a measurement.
{"formula": "K3YF6", "space_group": "P2_1/c", "property": "the electronic and static permittivities, Born charges and optical vibrations at Γ", "method": {"name": "the dielectric response, starting from the crystal as relaxed in r²SCAN+D3", "program": "our DFT code", "run_in": "r²SCAN+D3", "as_run": ["Our DFT code calculated the response to a field and the vibrations at Γ by perturbation theory in r²SCAN+D3, for the relaxed crystal."], "by_quantity": ["birefringence: r²SCAN+D3, of the electrons alone, at long wavelengths; in size", "refractive index: r²SCAN+D3, of the electrons alone, at long wavelengths"], "in_general": "Perturbation theory gives the electronic permittivity and, except in most magnets, the Born charges. Where it can't take the ground state's functional, another stands in. Harmonic vibrations give the ions' part. Against measurements, r²SCAN's electronic permittivity was typically 5% off (HSE06's 2%), at worst 31% high or 66% low, and the top frequency 3%. Across 120 crystals, r²SCAN's static permittivity was typically 4% off below 20, and 21% above. Our DFT code gives the electrons' response and force constants. A repeat uses VASP. Our own scripts take slopes where runs give only forces or Berry phases, impose symmetry and sum rules, find the modes, and apply Gonze and Lee's formulas."}, "notes": ["Our DFT code calculated the response to a field and the vibrations at Γ by perturbation theory in r²SCAN+D3, for the relaxed crystal."], "structure": {"cell": {"a": 6.259, "b": 6.545, "c": 10.73, "beta": 124.13}, "sites": [["K", "2a", 0, 0, 0], ["K", "4e", 0.2224, 0.0572, 0.7432], ["Y", "2d", 0.5, 0, 0.5], ["F", "4e", 0.1686, 0.1786, 0.4485], ["F", "4e", 0.2515, 0.7313, 0.4229], ["F", "4e", 0.3971, 0.0636, 0.2741]], "relaxed_in": "r²SCAN+D3", "starting_structure": "a calculated one from the Materials Project"}, "values": {"electronic_permittivity": 1.96, "static_permittivity": 8.5, "refractive_index": 1.4, "birefringence": 0.008, "lowest_optical_vibration_at_Γ_in_cm⁻¹": 36, "highest_vibration_at_Γ_without_the_longitudinal_shift_in_cm⁻¹": 469, "highest_vibration_at_Γ_with_the_longitudinal_shift_in_cm⁻¹": 475}, "notes_on_the_results": {"notes": ["Electronic permittivity ε∞, with the ions held: 1.96 along b, and from 1.95 to 1.97 in the plane of a and c, with a mean of 1.96. Well below the gap and above the vibrations, the mean gives a refractive index of 1.400, and the birefringence is 0.008.", "Born charges in e, as means over directions: K1 +1.19, K2 +1.15, Y +3.36, F1 −1.14 (principal values −1.62, −0.92 and −0.89), F2 −1.14 (principal values −1.66, −0.91 and −0.86), F3 −1.14 (principal values −1.60, −0.98 and −0.84).", "Static permittivity, with the ions free and the cell held: 6.92 along b, and from 6.04 to 12.7 in the plane of a and c, with a mean of 8.54. Of the 6.58 that the ions add to the mean, 2.29 comes from the vibration at 49 cm⁻¹ (kinetic energy 56% F, 24% Y and 20% K). The lowest vibration that adds 0.1 or more is at 36 cm⁻¹ (52% F, 27% Y and 21% K), and adds 0.42. The polar vibrations' mean frequency, weighted by what each adds and taken over inverse squares, is 67 cm⁻¹.", "Optical vibrations at Γ, without the longitudinal shift, run from 36 to 469 cm⁻¹, and number 57. The lowest one's kinetic energy is 52% F, 27% Y and 21% K, and the highest one's 100% F. With the field that a long polar wave brings, the highest frequency in any direction is 475 cm⁻¹, and that vibration's kinetic energy is 71% F and 26% Y."]}, "run_times": {"this_calculation": ["Our DFT code, r²SCAN+D3 DFPT Γ-point phonons, permittivity and Born charges with their ground state (20 atoms, 24 k-points, further k-points of its own for the field's response): 28 s on 16 vCPUs (AMD EPYC)."]}}